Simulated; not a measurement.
{"formula": "CeO2", "space_group": "Fm-3m", "property": "point defect", "of": {"defect": "interstitial Al"}, "method": {"name": "DD-RSH-CAM supercell at one k-point, with the atoms relaxed from where r²SCAN left them after a search in PBEsol, and corrected for its size, with r²SCAN's changes of energy in a larger supercell of 117 atoms", "program": "VASP 6.6.1, with our DFT code for the band gap and the permittivities, and pydefect 0.10.1 for the correction", "known_error": "This sort of defect wasn't checked systematically, but donors' levels deeper than 0.1 eV were 0.4 eV from measured ones on average, and anion vacancies' 0.2 eV; those tests had no larger supercell and no relaxation in the hybrid. This method failed a later check on impurities of many sorts, though it would have passed without the cases in Ge. It missed 6 of 24 measured levels, and we allowed at most a fifth. With each missed one put at a band edge, it was off by 19% of the gap on average, and a guess of mid-gap by 28%. That leaves out 82 more, which it hadn't settled or hadn't been run for. Of the 17 in hosts other than Ge it missed 3, and was off by 14%, against that guess's 25%."}, "notes": ["Charges from +3 to +1 were calculated, in a supercell of 60 atoms whose images lie 10.2 Å apart. There, at one mean-value k-point, away from Γ, VASP relaxed four defect structures with PBEsol, and then, with r²SCAN, the best at each charge that the defect held. A relaxation stops, often at its first step in the second functional, once it is predicted to gain under 4 meV more in the first or 8 meV in the second, and that gain is counted. One that runs out of steps may have up to 50 meV left. The size correction (after Kumagai and Oba) uses a static permittivity of 29.", "Each charge's spin was chosen at a k-point that splits degenerate levels, and in PBEsol unless another came close there, so a higher one may be the true one. Only its likeliest places were calculated, so a lower one may have been missed. Only the nearest neighbours are listed, so longer bonds may be left out.", "The remaining notes are on the crystal's structure and ground state.", "The gap in r²SCAN is typically 20 to 30% too narrow, by our tests."], "caution": "Some of these results are doubtful; see the notes after them.", "structure": {"cell": {"a": 5.438}, "sites": [["Ce", "4a", 0, 0, 0], ["O", "8c", 0.25, 0.25, 0.25]], "relaxed_in": "r²SCAN", "starting_structure": "a measured one from the Crystallography Open Database"}, "values": {"host_band_gap_eV": 4.95, "stable_charges": null, "transition_levels": [{"charges": "+3/+2", "above_valence_band_eV": 3.25, "below_conduction_band_eV": 1.7}, {"charges": "+2/+1", "above_valence_band_eV": null, "below_conduction_band_eV": null}, {"charges": "+1/0", "above_valence_band_eV": null, "below_conduction_band_eV": null}], "capture_of_a_carrier": {"charge_before": 2, "captures": "hole", "zero_phonon_line_eV": 3.25, "relaxation_energy_eV": 1.08, "mean_phonon_energy_meV": 65, "huang_rhys_factor": 16.7, "classical_barrier_to_nonradiative_capture_eV": 1.09, "emission_peak_if_radiative_eV": 2.17, "emission_width_at_300_K_eV": 0.67}}, "ground_state": {"method": "r²SCAN", "program": "our DFT code", "energy_above_hull_meV_per_atom": 0, "magnetic_order": "none"}, "notes_on_the_results": {"notes": ["VASP then relaxed the perfect cell and two of the defect's structures in DD-RSH-CAM, on the same lattice. The perfect cell's atoms hardly moved. The valence-band top is the perfect cell's highest level, moved by r²SCAN's step from its k-point to the true top, and the gap of 4.9 eV is DD-RSH-CAM's by our DFT code. DD-RSH-CAM's share of exact exchange falls from 100% at short range to 14% at long range, which is the inverse of the crystal's electronic permittivity, and is half way between at 0.3 Å. Where a band edge is made of f levels, DD-RSH-CAM's gap can be far too wide. In our tests of CeO₂ and ThO₂, whose f shells are empty, it is 5.0 and 7.3 eV, where HSE06 gives 3.6 and 6.1.", "With r²SCAN, VASP also relaxed the states that are stable or nearly so in a larger supercell, of 117 atoms whose images lie 12.8 Å apart, and corrected them likewise. That changed their energies by −0.05 eV at +3 and −0.06 eV at +2. DD-RSH-CAM wasn't run in that cell, and its energies at those charges are given the same changes.", "As the Fermi level rises through the gap, the defect's charge seems to go from +3 to +2, then +1, then 0. (+3/+2) lies 3.25 eV above the valence-band top and 1.70 eV below the conduction-band bottom. (+2/+1) isn't settled: at a charge of +1, a further electron may well be held like the one before it, but this method can't show by how much. (+1/0) isn't settled: at a charge of +1, a further electron may well be held like the one before it, but this method can't show by how much. It isn't known whether the defect can turn negative.", "Counting from the valence-band top, the study from r²SCAN's energies, in HSE06's gap of 3.5 eV, has (+3/+2) at 2.88 eV; (+2/+1) not settled; (+1/0) not settled. That puts (+3/+2) 0.64 eV below HSE06's conduction-band bottom. That study's energy at a charge of +2 isn't plain r²SCAN's, whose self-interaction tends to spread a carrier. The trapped electron's energy is taken from its orbital, as calculated in the same structure without that carrier. Not all of that study's levels are settled.", "At a charge of +3, it has 4 O at 1.78 Å. At a charge of +2, with one unpaired electron and 97% of the atoms' spin on one Ce, it has 4 O at 1.78 Å.", "The defect's own relaxation in DD-RSH-CAM gained 0.30 eV at +3 and 0.31 eV at +2. With self-interaction taken out, the study in r²SCAN traps an electron 0.64 eV from the conduction-band bottom, at a charge of +2. Methods can differ by half an eV or more on such a carrier, even on one structure.", "At a charge of +2 the defect can capture a hole from the valence-band top, which frees 3.25 eV. The atoms then move, by 2.0 amu^½ Å in mass-weighted distance, and give 1.08 eV to phonons, so the emission peaks at 2.17 eV. Of that relaxation, 0.24 eV is the correction for the cell's size, mostly for the ions' polarisation beyond it. The motion and its forces are only those within the cell. By the forces that set off that motion, the phonons' mean energy is 65 meV, and so the Huang–Rhys factor is 17. That makes the band 0.62 eV wide at half its height in the cold, and 0.67 eV at 300 K. The two states' parabolas cross 1.1 eV up, which is the classical barrier to capture without light. Any error in DD-RSH-CAM's gap passes into these energies. Stiff modes rule the phonons' mean energy, so the Huang–Rhys factor is a lower bound. This hybrid's light wasn't checked against measurement.", "Much of the conduction-band bottom lies on Ce, whose 4f levels r²SCAN misplaces, so the defect's levels are less sure than usual.", "This defect has no settled list of stable charges in HSE06 or DD-RSH-CAM, so the functionals aren't compared on those, or on whether it has donor or acceptor levels. The one level that can be compared is (+3/+2): r²SCAN, HSE06 and DD-RSH-CAM put it 82%, 83% and 66% of the way up their gaps, and differ by 17% of the gap. Levels that aren't settled in r²SCAN, HSE06 or DD-RSH-CAM are left out of this comparison, and the functionals may differ more on those. These results aren't independent: each hybrid starts from r²SCAN's structures and spins and tries no other charge, and r²SCAN takes HSE06's band edges.", "Across a series of dopants between the atoms in this crystal, r²SCAN, HSE06 and DD-RSH-CAM mostly agree on the trend of the levels that all three give as values. Among 6 dopants, 20 pairs of those levels have the same charges and lie at least 5% of the gap apart in some functional, and all three put 16 of these pairs in the same order. That leaves out any level that one of them doesn't settle, on which they may agree less."]}, "run_times": {"this_property": ["Our DFT code, r²SCAN DFPT permittivity and Born charges with their ground state (3 atoms, 7×7×7 k-mesh, 8×8×8 k-mesh for the field's response in a reduced basis, 12×12×12 k-mesh for the sum of the electric susceptibility): 22 s on 4 vCPUs (AMD EPYC).", "Our DFT code, RPA@r²SCAN dielectric matrix at one q-point with its ground state (3 atoms, 2×2×2 k-mesh, 361 empty bands, 150 eV screening cutoff): 4 s on 4 vCPUs (Intel Xeon).", "Our DFT code, DD-RSH-CAM single point (3 atoms, 6×6×6 k-mesh): 6 s on 16 vCPUs (AMD EPYC).", "Our DFT code, DD-RSH-CAM's screened stand-in single point with band energies (3 atoms, 6×6×6 k-mesh, bands at 4 k-points): 14 s on 16 vCPUs (AMD EPYC).", "Our DFT code, r²SCAN single point (3 atoms, 6×6×6 k-mesh): 2 s on 4 vCPUs (AMD EPYC).", "Our DFT code, HSE06 single point with band energies (3 atoms, 6×6×6 k-mesh, bands at 4 k-points): 15 s on 16 vCPUs (AMD EPYC).", "Our DFT code, r²SCAN single point with band energies (3 atoms, 432 k-points, bands at 4 k-points): 3 s on 4 vCPUs (AMD EPYC).", "Our DFT code, r²SCAN DFPT Γ-point phonons, permittivity and Born charges with their ground state (3 atoms, 7×7×7 k-mesh, 8×8×8 k-mesh for the field's response in a reduced basis, 12×12×12 k-mesh for the sum of the electric susceptibility): 41 s on 4 vCPUs (AMD EPYC).", "pydefect, finite-size charge corrections, 18 runs: 2 to 4 s each on 4 vCPUs (AMD EPYC), summing to 44 s.", "Its runs, timed or not, include those on the perfect crystal, and the semilocal search for the defect's structures."]}}